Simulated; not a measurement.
{"formula": "Zr3TiIn", "space_group": "Cmcm", "property": "relaxed structure and formation energy", "method": {"name": "r²SCAN", "program": "dft", "known_error": "On alloys and other crystals with few anions or none in our tests, it missed measured formation enthalpies by 0.05 eV per atom and volumes by 1.5% on average. Its competing phases and elements may have used any of our builds. Put on one zero, their energies agreed within 0.13 meV per atom in nine of ten, but about one magnetic run in fifty ended in another state."}, "notes": ["A learned potential took the relaxation's first steps, and DFT finished it. No distortion of lower symmetry was looked for, except any that an order of spins or orbitals brings, so the crystal may be unstable against one.", "The hull is built from a list of measured and predicted phases of these elements, in the same method. Most of those were relaxed by a learned potential and then loosely by DFT, which in a few left the potential's cell as it was.", "In our tests the cohesive energies of 22 transition metals missed by 0.4 eV per atom on average, and a compound carries its elements' errors in proportion.", "The states at the Fermi level are averaged over about 0.1 eV.", "A label such as Zr1 counts that element's sites, in the structure's order.", "The formation energy is relative to ω-Zr (lower in r²SCAN than its usual form), ω-Ti (lower in r²SCAN than its usual form) and tetragonal In.", "Our list of phases has no other structure of this formula, so none was compared."], "structure": {"cell": {"a": 4.204, "b": 23.288, "c": 4.424}, "sites": [["Zr", "4c", 0, 0.0493, 0.25], ["Zr", "4c", 0, 0.6595, 0.25], ["Zr", "4c", 0, 0.8429, 0.25], ["Ti", "4c", 0, 0.2515, 0.25], ["In", "4c", 0, 0.4441, 0.25]], "relaxed_in": "r²SCAN", "before_relaxation": {"source": "a calculated one from the Alexandria database", "space_group": "Cmcm", "cell": {"a": 4.234, "b": 23.152, "c": 4.427}, "sites": [["Zr", "4c", 0, 0.0497, 0.25], ["Zr", "4c", 0, 0.6593, 0.25], ["Zr", "4c", 0, 0.8425, 0.25], ["Ti", "4c", 0, 0.2511, 0.25], ["In", "4c", 0, 0.4444, 0.25]]}}, "values": {"formation_energy_eV_per_atom": -0.166, "energy_above_hull_meV_per_atom": 73, "cohesive_energy_eV_per_atom": 5.0, "band_gap_eV": 0.0, "states_at_fermi_level_per_eV_per_atom": 0.95, "unenhanced_sommerfeld_coefficient_mJ_per_K2_per_mol_of_atoms": 2.24, "density_g_per_cm3": 6.69, "volume_Å3_per_atom": 21.66, "magnetic_order": "none", "dimensions_of_bonding": 3, "is_polar": false, "nearest_neighbours_Å": {"Zr–Ti": 2.99, "Zr–In": 3.06}, "neighbours": {"Zr1": "6 In (4 at 3.06 and 2 at 3.23 Å) and 6 Zr (2 at 3.19, 2 at 3.32 and 2 at 3.35 Å) [cuboctahedron]", "Zr2": "4 Ti (2 at 3.00 and 2 at 3.03 Å), 6 Zr (4 at 3.05 and 2 at 3.32 Å) and 2 In at 3.27 Å [cuboctahedron]", "Zr3": "4 Ti (2 at 2.99 and 2 at 3.12 Å), 6 Zr (4 at 3.05 and 2 at 3.35 Å) and 2 In at 3.16 Å [cuboctahedron]", "Ti": "8 Zr at 2.99 to 3.12 Å and 4 Ti at 3.05 Å [cuboctahedron]", "In": "10 Zr at 3.06 to 3.27 Å and 2 In at 3.42 Å [cuboctahedron]"}, "lowest_mixture_of_other_formulas": [{"formula": "Zr3In", "space_group": "Pm-3m", "share_of_atoms": 0.8, "formation_energy_eV_per_atom": -0.298, "structure_is_from": "the Materials Project"}, {"formula": "Ti", "share_of_atoms": 0.2}], "energy_above_that_mixture_meV_per_atom": 73}, "notes_on_the_results": {"notes": ["No lower state came from starting with parallel or opposed spins. The first, coarse run had moments, which died in the relaxation."]}, "run_times": {"relaxation_and_ground_state": ["The learned potential PET-MAD, first guess at the structure, which DFT may not use (10 atoms): 14 s on 4 vCPUs (AMD EPYC).", "r²SCAN single point, 16 runs (10 atoms): from 13 s (160 k-points, light settings) to 48 s (160 k-points, spin-polarised, light settings) on 4 vCPUs (AMD EPYC), summing to 8.3 min.", "r²SCAN single point, 4 runs (20 atoms, 80 k-points, spin-polarised, light settings): 19 to 29 s each on 16 vCPUs (AMD EPYC), summing to 1.7 min.", "r²SCAN relaxation, 2 runs (10 atoms, 243 k-points, spin-polarised, 7 steps): 33 to 36 s each on 16 vCPUs (AMD EPYC).", "r²SCAN single point with band energies (10 atoms, 200 k-points, bands at 236 k-points): 13 s on 16 vCPUs (AMD EPYC).", "Together these used 83 vCPU-minutes."]}}